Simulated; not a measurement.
{"formula": "Sc6PdSb2", "space_group": "P-62m", "property": "Bader charges", "method": {"name": "r²SCAN, with Bader's analysis of the density", "program": "our DFT code", "known_error": "In our tests on over 100 crystals, our DFT code's and VASP's mean charges of an element differed by 0.01 e in the median, and by about 0.3 e at most, in perchlorates, where our DFT code's match a calculation with all the electrons."}, "notes": ["A Bader charge is not an oxidation state: in a salt it's usually smaller, and in an alloy it also counts how the atoms share the space.", "Our own script averages the atoms' charges, and gives any maximum of the density on a bond between two like atoms of a non-metal or metalloid to those atoms.", "Electrons between the atoms, as in an electride, count as an atom's unless the density has a maximum there.", "The values leave out spin–orbit coupling.", "The remaining notes are on the crystal's structure and ground state.", "r²SCAN can give a metal moments that are too large, or that the real one lacks, and can choose the wrong order."], "structure": {"cell": {"a": 7.748, "c": 3.915}, "sites": [["Sc", "3f", 0.4023, 0, 0], ["Sc", "3g", 0.7564, 0, 0.5], ["Pd", "1a", 0, 0, 0], ["Sb", "2d", "1/3", "2/3", 0.5]], "relaxed_in": "r²SCAN", "starting_structure": "a calculated one from the Alexandria database"}, "values": {"mean_charges_e": {"Sc": 1.31, "Pd": -3.3, "Sb": -2.27}, "mean_basin_volumes_Å3": {"Sc": 14.1, "Pd": 38.5, "Sb": 40.1}}, "ground_state": {"method": "r²SCAN", "program": "our DFT code", "energy_above_hull_meV_per_atom": 28, "magnetic_order": "ferromagnetic"}, "run_times": {"this_property": ["Our DFT code, r²SCAN single point with Bader charges (9 atoms, 624 k-points, spin-polarised): 2.6 min on 4 vCPUs (AMD EPYC)."]}}